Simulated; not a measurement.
{"step": "Al(C2H5)I2* → Al(C2H5)I* + I*", "face": "Al₃Ta(110)", "about": "Part of a network of reactions for the thermal atomic layer deposition of Al3Ta on itself. The slab was cut from the crystal at rev-vdW-DF2's lattice (a = 3.846, c = 8.550 Å), and is 8.1 Å thick, with its lowest 57% of atoms held and Al outermost. In rev-vdW-DF2 it had the lowest surface energy of 23 endings of 9 low-index faces that aren't polar, each in its smallest cell, at chemical potentials midway between those of the film's equilibria with its two neighbouring solids. In rev-vdW-DF2's tests of this slab with Cl, CO and an adatom, a finer k-mesh than the energies' moved an energy of adsorption by up to 0.01 eV (0.7%), a wider cell (where the site was the same) by 0.01 eV (0.6%), and more held layers by 0.04 eV (2.3%), where the percentages are of those energies' mean size.", "method": "Plane-wave PAW DFT in our DFT code. rev-vdW-DF2 made the structures and vibrations, from starts that learned potentials proposed, and r²SCAN+rVV10, optB88-vdW and RPBE are single points on those structures. optB88-vdW is close kin to rev-vdW-DF2, so their agreement shows little, and RPBE has no dispersion, so it binds large fragments too weakly. A star marks what is adsorbed. Each fragment is alone in its cell on a clean face, where a film that grows is crowded and rough. Energies are electronic, with no zero-point energy unless they say so. The slab is Al66Ta18, with its lowest 48 atoms held, in a cell of 1.40 nm² by 27.5 Å, with a dipole correction. Its k-mesh is 2×2 shifted for structures and 3×3 for energies, which are extrapolated from a Gaussian smearing of 0.2 eV. Each energy had a search for lower electronic states. rev-vdW-DF2's also tested for a magnet, and the other methods have spin only where it found one. Wavenumbers are with the slab held still, so by the reduced mass the stretch of a bond to one of its atoms is too low, by up to about half where that atom is much the lighter. Reactants and products are each at their lowest found, and apart, from runs that aren't among those timed here. Free molecules and solids were relaxed in rev-vdW-DF2 too, in cells and meshes of their own, and each method has one cutoff for them and the slab. Atoms count as bonded within 1.22 times the sum of their covalent radii plus 0.1 Å, and hollows of different stacking aren't told apart.", "search": "The learned potential PET-MAD began 18 scans and 40 guesses with the bonds half made, and refined the lowest, which it also tried at 24 other places. Another learned potential climbed from 32 copies of the lowest tops. DFT tried 5 of the lowest paths, and a lower one may exist. Moves between sites and conformers are taken to be faster than the step. One calculator jumped between all these structures, which is the likely cause of any warning on its trajectory's energy.", "known_errors": ["Against 15 barriers of small molecules on Ru, Rh, Ir and NiAl, derived from measurements (three are those of functionals that match molecular beams, one of them RPBE), the mean absolute error was 0.41 eV (46% of the mean size) in rev-vdW-DF2, 0.50 (55%) in r²SCAN+rVV10, 0.35 (39%) in optB88-vdW and 0.16 (18%) in RPBE. On average rev-vdW-DF2 put the 7 from the gas 0.56 eV (77%) too low, the 5 splittings on the surface 0.29 eV (31%) too low and the 3 recombinations 0.28 eV (22%) too high. In rev-vdW-DF2, 29 differences between them of over 0.2 eV (0.87 on average) were 58% off, and 86% had the right sign. So rev-vdW-DF2 missed our pass mark (0.2 eV and 25%, with differences under 50% off and 85% right in sign). RPBE met it. Trends between faces are barely tested. No measured case had a halogen, a precursor or a large ligand, or was on Mo or a silicide.", "In all 26 whole reactions that were checked against tabulated enthalpies (of metal halides, carbonyls and RuO₄), all four methods put the way from the gaseous precursor to the film too far uphill, by a mean 1.6 to 1.9 eV a molecule (47% to 57% of the mean size). Their spread doesn't show this error, and how it's shared among the steps is unknown.", "A random 162 steps were searched again on PET-MAD alone, about three times as hard and from another seed. In rev-vdW-DF2 its top was over 0.1 eV lower (about 14% of a typical barrier) in 24, and that much higher in 11. Only 10 of the lower ones were converged saddles that lead to the products, and those were at most 0.5 eV lower.", "As a test of the program alone, VASP made r²SCAN+rVV10 single points on the same structures for 1099 steps of smaller fragments without spin. Its barriers differed from our DFT code's by a mean 0.004 eV (0.6% of their mean size), and by at most 0.03."], "outcome": "The top is a saddle that was converged on DFT's forces, with a negative curvature along its mode. DFT relaxations from its two sides gave the structures before and after it. Those could stop at 0.05 eV/Å, so either may be a shelf and no true minimum.", "top_above_the_reactants_eV": {"rev-vdW-DF2": 0.32, "r²SCAN+rVV10": 0.36, "optB88-vdW": 0.29, "RPBE": 0.21, "range": "0.15 eV, 51% of their mean size (0.07 eV without RPBE)"}, "top_above_the_free_molecule_eV": {"rev-vdW-DF2": -1.94, "r²SCAN+rVV10": -2.0, "optB88-vdW": -1.95, "RPBE": -0.91, "range": "1.09 eV, 64% of their mean size (0.06 eV without RPBE)", "signs": "agree"}, "reaction_energy_eV": {"rev-vdW-DF2": 0.27, "r²SCAN+rVV10": 0.3, "optB88-vdW": 0.27, "RPBE": 0.11, "range": "0.19 eV, 80% of their mean size (0.03 eV without RPBE)", "signs": "agree"}, "rates": {"about": "By transition-state theory, at kT/h over the highest in free energy of the top and the two sides, with no tunnelling, diffusion or count of equivalent paths. Where two fragments meet, a constant is per site, and is to be multiplied by both coverages. The adsorbate's atoms vibrate harmonically on a rigid slab, with imaginary modes and those under 50 cm⁻¹ raised to that, which understates the entropy of what is loosely bound.", "°C": [200, 300, 400], "forward": {"rev-vdW-DF2_zero_point_change_to_the_top_eV": -0.01, "rev-vdW-DF2_prefactor_over_the_top_at_300_°C_per_s": "4.8e+12", "log10_rate_constant_per_s": {"rev-vdW-DF2": [9.3, 9.9, 10.3], "r²SCAN+rVV10": [8.9, 9.6, 10.0], "optB88-vdW": [9.7, 10.2, 10.6], "RPBE": [10.6, 11.0, 11.2], "range": [1.7, 1.4, 1.2], "range_without_RPBE": [0.8, 0.6, 0.6]}}, "backward": {"rev-vdW-DF2_zero_point_change_to_the_top_eV": 0.0, "rev-vdW-DF2_prefactor_over_the_top_at_300_°C_per_s": "1.1e+12", "log10_rate_constant_per_s": {"rev-vdW-DF2": [11.5, 11.6, 11.7], "r²SCAN+rVV10": [11.4, 11.5, 11.6], "optB88-vdW": [11.9, 11.9, 11.9], "RPBE": [11.1, 11.2, 11.4], "range": [0.8, 0.7, 0.5], "range_without_RPBE": [0.5, 0.4, 0.3]}}, "from_the_gas": {"about": "Of an ideal gas that is trapped at every collision, and then either leaves or takes this step, on 15 sites a nm².", "collisions_per_site_and_s_at_10_Pa": [4600.0, 4200.0, 3800.0], "log10_chance_per_collision": {"rev-vdW-DF2": [0.0, 0.0, 0.0], "r²SCAN+rVV10": [0.0, 0.0, 0.0], "optB88-vdW": [0.0, 0.0, 0.0], "RPBE": [0.0, 0.0, -0.1], "range": [0.0, 0.0, 0.1], "range_without_RPBE": [0.0, 0.0, 0.0]}}}, "in_rev-vdW-DF2": {"apart": {"Al(C2H5)I2*": "Al to 4 Al and 1 Ta; I to 1 Al (×2)", "Al(C2H5)I*": "Al to 4 Al and 1 Ta; I to 1 Al", "I*": "I to 2 Al"}, "along_the_path": {"before": {"eV_against_the_top_on_the_structures_mesh": -0.32, "parting_Al1–I9_Å": 2.87, "bonded": "Al to 4 Al and 1 Ta; I to 1 Al (×2)"}, "top": {"eV_against_the_top_on_the_structures_mesh": 0.0, "parting_Al1–I9_Å": 5.06, "bonded": "Al to 4 Al and 1 Ta; I to 1 Al (×2)"}, "after": {"eV_against_the_top_on_the_structures_mesh": -0.15, "parting_Al1–I9_Å": 5.84, "bonded": "Al to 4 Al and 1 Ta; I to 2 Al; I to 1 Al"}}, "at_the_top": {"bonds_to_the_slab_Å": {"Al1–Ta(s)": [2.69], "Al1–Al(s)": [2.92, 2.93, 3.05, 3.09], "I9–Al(s)": [2.62], "I10–Al(s)": [2.79]}, "own_bonds_Å": {"Al1–C2": 1.99, "C2–C5": 1.54, "Al1–I10": 2.75}, "bader_charge_e": -0.94, "bader_charges_e": {"Al1": 1.21, "C2": -0.67, "C5": 0.03, "I9": -0.71, "I10": -0.72}, "work_function_eV": {"clean": 4.01, "with_it": 4.46}, "d_band_centre_of_the_bonded_atoms_when_clean_eV": 0.47, "largest_move_of_a_slab_atom_Å": 0.2, "wavenumbers_cm-1": "17i 18 26 41 52 57 84 97 116 139 181 209 240 273 569 598 889 928 968 1162 1200 1360 1381 1434 1448 2875 2913 2939 2970 2983", "structure_Å": "Al1 0.00 0.00 1.47; C2 1.03 -0.83 2.96; H3 1.31 -1.87 2.71; H4 0.35 -0.90 3.82; C5 2.30 -0.04 3.33; H6 2.06 1.00 3.63; H7 3.01 0.02 2.49; H8 2.84 -0.50 4.17; I9 -4.38 -2.13 2.81; I10 -1.45 1.89 2.85; Ta(s) -0.20 0.00 -1.21; Al(s) 1.19 -2.20 -0.05; Al(s) -1.62 2.19 0.08; Al(s) -1.57 -2.19 -0.03; Al(s) 1.20 2.19 -0.04; Al(s) -4.28 -2.14 0.20"}}, "notes": ["No barrier was sought between the gas and its adsorbed state."], "run_times": ["a search for a fragment's poses with the learned potential PET-MAD (94 atoms): 1,069 s on 16 vCPUs (Intel Xeon).", "a search for a step's saddles with the learned potential PET-MAD (94 atoms): 1,440 s on 16 vCPUs (Intel Xeon).", "rev-vdW-DF2 search for a saddle and its ends in our DFT code, with the learned potential PET-MAD choosing the steps, 2 runs (94 atoms): 731 to 2,499 s each on 16 vCPUs (AMD EPYC).", "rev-vdW-DF2 relaxation of a slab in our DFT code (84 atoms): 35 s on 16 vCPUs (AMD EPYC).", "rev-vdW-DF2 single point on a slab in our DFT code, with a search for lower electronic states, 3 runs (84 to 94 atoms): 17 to 1,055 s each on 16 vCPUs (AMD EPYC, Intel Xeon).", "r²SCAN+rVV10 single point on a slab in our DFT code, with a search for lower electronic states, 2 runs (84 to 94 atoms): 101 to 157 s each on 16 vCPUs (AMD EPYC).", "optB88-vdW single point on a slab in our DFT code, with a search for lower electronic states, 2 runs (84 to 94 atoms): 38 to 109 s each on 16 vCPUs (AMD EPYC, Intel Xeon).", "RPBE single point on a slab in our DFT code, with a search for lower electronic states, 2 runs (84 to 94 atoms): 43 to 47 s each on 16 vCPUs (AMD EPYC).", "searches for saddles and their ends with a learned potential, and not DFT (94 atoms): 23 s on one shared H100.", "rev-vdW-DF2 force constants of an adsorbate by finite differences in our DFT code, 2 runs (94 atoms): 954 to 984 s each on 16 vCPUs (Intel Xeon)."]}